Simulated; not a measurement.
{"formula": "Ba2AlGeP", "space_group": "P2_1/m", "property": "lattice thermal conductivity", "of": {"temperature_K": 600}, "method": {"name": "the phonons' Boltzmann equation with three-phonon, four-phonon and isotope scattering, and wave-like tunnelling between branches, on forces from r²SCAN+rVV10", "program": "The DFT code, phono3py 4.13 and FourPhonon 1.3, with our own scripts for the force constants", "known_error": "In our test of r²SCAN near 300 K on 44 crystals that are bonded in three dimensions, it lay typically 13% above single crystals' measured values and 50% above polycrystals', and one in ten was off by a factor of 2."}, "notes": ["The crystal is taken as perfectly ordered, and any mixing of its elements on one kind of site, as in a solid solution, would usually lower the conductivity, and greatly if their masses differ widely.", "The conductivity is a mean over directions, for the perfect lattice as it is at 0 K, whether or not that survives to this temperature.", "The force constants were fitted to the forces in 142 randomly displaced supercells, with Born charges found by perturbation theory with r²SCAN.", "The strongest bonds set the cubic forces' share, which says little of a loosely held atom.", "The carriers' medians are weighted by the heat that each mode carries, and that of the free path needn't be the product of the other two. These medians follow whichever modes still carry the heat, so more scattering can raise them.", "The carriers' speed along a direction is only its part that way, and the figures that name no direction are of the mean.", "Branches are counted from the lowest at each wavevector.", "The phonons' mesh has 945 wavevectors, and a listed mode's share of the heat is that of all its equivalent wavevectors together. The modes nearest Γ also stand for the longer waves that the mesh misses, so their shares, and those of the lowest frequencies, depend on the mesh. The four-phonon rates are sampled at random, so the lifetime and share of a mode that is scattered mostly that way can be far off.", "Tunnelling between branches is in the conductivity, and is left out of the shares of the heat and of the medians.", "An element's sites are numbered in the order in which the structure lists them.", "Wavevectors q are in the reciprocal axes of the conventional cell."], "caution": "The crystal's structure or ground state is in some doubt; see the notes after the results.", "values": {"conductivity_W_per_m_K": 1.1, "conductivity_by_axis_W_per_m_K": {"a": 0.7, "b": 1.8, "c": 0.73}, "principal_conductivities_W_per_m_K": [0.66, 0.81, 1.8], "isotopically_pure_conductivity_W_per_m_K": 1.1, "conductivity_in_100_nm_grains_W_per_m_K": 0.88, "conductivity_by_axis_within_one_100_nm_grain_W_per_m_K": {"a": 0.52, "b": 1.5, "c": 0.57}, "frequency_below_which_heat_is_carried_in_100_nm_grains_cm-1": {"50%": 46, "90%": 116}, "percent_of_heat_by_the_lowest_three_branches_in_100_nm_grains": 54, "lattice_thermal_diffusivity_mm2_per_s": 0.86, "isochoric_heat_capacity_MJ_per_m3_K": 1.26, "heat_carriers": {"median_free_path_nm": 12, "median_speed_km_per_s": 1.8, "median_lifetime_ps": 6.1, "percent_of_heat_capacity_that_carries_half_the_heat": 1.4}, "heat_carriers_along_the_best_direction": {"median_speed_km_per_s": 1.5, "median_lifetime_ps": 4.7, "percent_of_heat_capacity_that_carries_half_the_heat": 2.1}, "heat_carriers_along_the_worst_direction": {"median_speed_km_per_s": 1.3, "median_lifetime_ps": 9.6, "percent_of_heat_capacity_that_carries_half_the_heat": 0.32}, "frequency_below_which_heat_is_carried_cm-1": {"50%": 35, "90%": 104}, "percent_of_heat_by_frequency_cm-1": {"0 to 20": 20, "20 to 40": 34, "40 to 60": 15, "60 to 80": 12, "80 to 100": 7, "100 to 120": 6, "120 to 140": 2, "over 140": 4}, "percent_of_heat_by_branch": {"1": 20, "2": 20, "3": 23, "4": 5, "5": 5, "6": 4, "7 to 30": 23}, "modes_that_carry_the_most_heat": [{"branch": 3, "at": "q = (0, 1/15, 0)", "equivalent_wavevectors": 2, "frequency_cm-1": 22, "speed_km_per_s": 4.2, "lifetime_ps": 33, "percent_of_heat": 3.2}, {"branch": 3, "at": "q = (1/9, 1/15, 0)", "equivalent_wavevectors": 4, "frequency_cm-1": 26, "speed_km_per_s": 3.8, "lifetime_ps": 23, "percent_of_heat": 3.1}, {"branch": 2, "at": "q = (1/9, 0, 0)", "equivalent_wavevectors": 2, "frequency_cm-1": 10, "speed_km_per_s": 2.1, "lifetime_ps": 110, "percent_of_heat": 2.2}, {"branch": 3, "at": "q = (0, 0, 1/7)", "equivalent_wavevectors": 2, "frequency_cm-1": 18, "speed_km_per_s": 3.6, "lifetime_ps": 32, "percent_of_heat": 2.1}, {"branch": 2, "at": "q = (0, 1/15, 1/7)", "equivalent_wavevectors": 4, "frequency_cm-1": 16, "speed_km_per_s": 2.3, "lifetime_ps": 40, "percent_of_heat": 1.9}, {"branch": 1, "at": "q = (0, 1/15, 0)", "equivalent_wavevectors": 2, "frequency_cm-1": 9, "speed_km_per_s": 2.0, "lifetime_ps": 88, "percent_of_heat": 1.9}, {"branch": 1, "at": "q = (1/9, 0, 0)", "equivalent_wavevectors": 2, "frequency_cm-1": 9, "speed_km_per_s": 1.7, "lifetime_ps": 120, "percent_of_heat": 1.7}, {"branch": 3, "at": "q = (1/9, 0, −1/7)", "equivalent_wavevectors": 2, "frequency_cm-1": 20, "speed_km_per_s": 3.3, "lifetime_ps": 26, "percent_of_heat": 1.4}], "heat_capacity_weighted_anharmonic_linewidth_percent_of_frequency": 3.7, "cubic_forces_at_classical_thermal_displacements_percent_of_harmonic": 29, "four_phonon_percent_of_heat_carrying_phonons_scattering": 18, "tunnelling_percent_of_conductivity": 9}, "structure": {"cell": {"a": 7.861, "b": 4.367, "c": 9.883, "beta": 107.35}, "sites": [["Ba", "2e", 0.1892, 0.25, 0.4061], ["Ba", "2e", 0.2298, 0.25, 0.9568], ["Al", "2e", 0.5168, 0.25, 0.7373], ["Ge", "2e", 0.6591, 0.25, 0.2999], ["P", "2e", 0.8207, 0.25, 0.8242]], "relaxed_in": "r²SCAN+rVV10", "starting_structure": "a calculated one from the Alexandria database"}, "ground_state": {"method": "r²SCAN+rVV10", "program": "dft", "energy_above_hull_meV_per_atom": 50, "magnetic_order": "none"}, "notes_on_the_results": {"notes": ["The direction of the lowest principal value lies 32° from a.", "The conductivity would be 26% higher without four-phonon scattering, and 3% lower in the relaxation-time approximation.", "Our own correction for the longest sound waves, which phono3py's mesh samples poorly, gives 10% of the conductivity.", "The grains' walls are taken to scatter every phonon. The conductivity in grains includes 0.10 W/(m K) of tunnelling, which was calculated again with the walls' scattering added to the modes' widths. The values by axis within one grain include tunnelling.", "Tunnelling isn't calculated again for the mean values without four-phonon scattering and with one isotope of each element, but is held at 0.10 W/(m K).", "By the fitted force constants, the lowest optical mode at Γ is 50 cm⁻¹, moving the atoms mostly along b, with 81% of its kinetic energy on Ba (45% on Ba2 and 37% on Ba1); and the lowest mode of the waves that double the cell, at q = (1/2, 0, 1/2), is 24 cm⁻¹, with 74% of its kinetic energy on Ba (46% on Ba1 and 28% on Ba2) and 13% on Ge. Under 40 cm⁻¹ the fit can be off by tens of cm⁻¹, and can hide a weak instability. A mode can be low because its atoms are heavy, so these shares needn't show which atom is held most loosely.", "A separate calculation of its harmonic spectrum, by frozen waves, found no imaginary mode at its own wavevectors.", "The remaining notes are on the crystal's structure and ground state.", "In r²SCAN+rVV10, a gap as narrow as this crystal's is often half the real one, or less."]}, "run_times": {"this_property": ["Drawing of randomly displaced supercells: 2 s on 4 vCPUs (AMD EPYC).", "r²SCAN+rVV10 single point, 146 runs: from 15 s (50 atoms, 12 k-points) to 60 s (50 atoms, 40 k-points) on 16 vCPUs, summing to 66 min.", "r²SCAN DFPT permittivity and Born charges with their ground state (10 atoms, 120 k-points, 320-point k-mesh for the density and further k-points of its own for the field's response): 2.1 min on 16 vCPUs (AMD EPYC).", "phono3py and FourPhonon, phonon Boltzmann transport with three-phonon scattering and randomly sampled four-phonon processes, after a fit of force constants to given forces (10 atoms, 945 three-phonon q-points): 5.3 min on 16 vCPUs (AMD EPYC).", "Together these used 20 vCPU-hours."]}}